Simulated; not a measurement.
{"formula": "Fr2Ga2SeS3", "space_group": "P1", "property": "spin–orbit splittings at the band edges", "method": {"name": "r²SCAN with spin–orbit coupling", "program": "dft", "known_error": "In our tests on 11 semiconductors with no atom heavier than tellurium, r²SCAN's split-off energies were typically 5% under the measured ones (in Carrier and Wei, arXiv:cond-mat/0403409), while its gaps are usually too narrow, and its spin splittings have had only one test against measurement (Sakano et al., arXiv:1205.3005)."}, "notes": ["The bands, and so the gap, were made self-consistent with spin–orbit coupling, with no atom moved.", "Coordinates of k are in the reciprocal axes of the conventional cell.", "The remaining notes are on the crystal's structure and ground state.", "Nearly all the compounds of Fr from which the hull is built are copies of like elements' compounds, so a missing competing phase is likelier than usual.", "The gap in r²SCAN+rVV10 is typically 20 to 30% too narrow, by our tests."], "structure": {"cell": {"a": 5.988, "b": 7.271, "c": 7.31, "alpha": 118.28, "beta": 103.82, "gamma": 99.77}, "sites": [["Fr", "1a", 0, 0, 0], ["Fr", "1a", 0.4773, 0.3109, 0.7299], ["Ga", "1a", -0.0005, 0.658, 0.3702], ["Ga", "1a", 0.4946, 0.662, 0.3647], ["Se", "1a", 0.6642, 0.3684, 0.3019], ["S", "1a", 0.1416, 0.5677, 0.085], ["S", "1a", 0.3535, 0.7585, 0.6512], ["S", "1a", 0.8243, 0.9268, 0.4301]], "relaxed_in": "r²SCAN+rVV10", "starting_structure": "a guess, made by putting other elements into another crystal's structure, with its cell estimated from like compounds, by learned potentials and a fit to DFT's volumes"}, "values": {"r²SCAN_gap_without_the_coupling_eV": 3.4, "r²SCAN_gap_with_the_coupling_eV": 3.35, "valence_top_at": "near k = (0, 0.08, −0.02)", "conduction_bottom_at": "Γ", "valence_spin_splitting_meV": 49, "valence_spin_splitting_coefficient_α_eV_Å": 0.43, "conduction_spin_splitting_meV": 0, "conduction_spin_splitting_coefficient_α_eV_Å": "under 0.05"}, "ground_state": {"method": "r²SCAN+rVV10", "program": "dft", "energy_above_hull_meV_per_atom": 1, "magnetic_order": "none"}, "notes_on_the_results": {"notes": ["Without the coupling, neither edge is a threefold level that lies clear of the other bands, so no split-off energy is given.", "Spins at the valence edge: the band's two branches lie 49 meV apart. The edge lies 0.077 Å⁻¹ from Γ, where time reversal makes them meet, and 16 meV higher than the band there. Near Γ they part by 2αk, with a linear coefficient α of 0.43 eV Å roughly along [1 3 1] and next to nothing across it. The spins keep mostly to one axis, roughly along [3 1 1]. Their component along it makes up 100% of their squared length, with each direction of k weighted by its splitting squared. Rashba's pattern makes up 47% of the spins' squared length, with the same weights.", "Spins at the conduction edge: the band's two branches lie within 1 meV of each other. Near Γ they have no splitting that is linear in k, or one with a coefficient under 0.05 eV Å. The fit gives about 0.041, which is too small to be resolved here."]}, "run_times": {"this_property": ["r²SCAN single point (8 atoms, 36 k-points): 26 s on 4 vCPUs (Intel Xeon).", "r²SCAN single point (8 atoms, 175 k-points): 20 s on 16 vCPUs (Intel Xeon).", "r²SCAN single point with band energies (8 atoms, 36 k-points, bands at 154 k-points): 32 s on 16 vCPUs (Intel Xeon).", "r²SCAN single point with band energies, 2 runs (8 atoms, 36 k-points): 28 s (bands at 30 k-points) and 31 s (bands at 23 k-points) on 4 vCPUs (Intel Xeon).", "r²SCAN+SOC single point with band energies (8 atoms, 36 k-points, with a search for the band edges over many further k-points): 7.5 min on 16 vCPUs (Intel Xeon).", "Together these used 2.3 vCPU-hours."]}}